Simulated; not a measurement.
{"material": "A free film of monoclinic (P2₁/c) Hf0.5Zr0.5O2 with (001) faces, 8 layers of cations thick, with its lattice free, bare", "series": ["A free film of monoclinic (P2₁/c) Hf0.5Zr0.5O2 with (001) faces, 8 layers of cations thick, bare. What changes is the strain.", "A free film of monoclinic (P2₁/c) Hf0.5Zr0.5O2 with (001) faces, with its lattice free, bare. What changes is the thickness.", "A free film of a compound in the phase monoclinic (P2₁/c) with (001) faces, 8 layers of cations thick, with its lattice free, bare. What changes is the compound.", "A free film of Hf0.5Zr0.5O2 with faces that come from the fluorite cube's {100}, 8 layers of cations thick, with its lattice free, bare. What changes is the phase and its face."], "method": "Plane-wave PAW DFT in VASP 6.6.1, with static nuclei and a 600 eV cutoff, on a neutral periodic film of Hf8Zr8O32 with 14 Å of vacuum and a dipole correction. It was cut from the crystal's r²SCAN+rVV10 structure (indexed on a cell of 5.109, 5.208 and 5.269 Å at 90.0°, 99.2° and 90.0°), with a face of 5.109 × 5.208 Å at 90.0°. Hf and Zr fill alternate planes, which cross the film. Energies are on a 2×2 k-mesh that is shifted off Γ. Levels are on a 2×2 one with Γ, which can miss a band's edge, and so are HSE06's energies, as differences from r²SCAN+rVV10's. One-shot HSE06 is HSE06's energy and levels on r²SCAN+rVV10's orbitals, without self-consistency. There is no vibrational energy, substrate or electrode. It began as the film that was found at that lattice with the help of the learned potential PET-MAD, whose search is in its own record, and r²SCAN+rVV10 then relaxed its atoms and its face's cell, with steps from PET-MAD. Areas are those before that, and its bonds are compared with the crystal's with that strain undone. Every atom was free, with no symmetry. The other functionals' values are single points on that structure and on its crystal's. By our own marks, a film keeps its phase if at most a twentieth of its middle layers' bonds break, as few are new, and as vectors they lie within 0.42 Å of the crystal's on average. A bond that moves by over 1.2 Å counts as broken.", "known_errors": ["r²SCAN+rVV10's bare surface energies, as means over Wulff shapes, against 17 measured on oxides, nearly all by calorimetry on powders: 28% off on average (our mark is 25%), and 7 are too large in size; the changes between them are 79% off (mark 50%), and 37 of 49 go the right way. This missed our marks. The measurements disagree too: monoclinic ZrO2 has 3.45 J/m² by its heat of solution (Radha et al., 2009), and 1.93 by that of adsorbing water (Drazin and Castro, 2015).", "r²SCAN+rVV10's shifts of the outer atoms, against 18 from diffraction on TiO2, Al2O3, MgO and ZnO: 64% off on average (our mark is 40%), and 12 are too large in size; 16 of 18 have the right sign. This missed our marks.", "The crystals' ionisation energies in HSE06, one-shot or self-consistent, against 9 from photoemission on oxides and GaN: 7% off on average (our mark is 10%), and 3 are too large in size; the changes between them are 71% off (mark 50%), and 24 of 27 go the right way. This missed our marks.", "A search with twice the effort, from another seed, found a lower form, by over 0.02 J/m², in 0 of 40 bare films that keep their phase. The largest gain was 0.00 J/m², or 0% of their mean surface energy.", "The records give the forms so found, but a film with no such start may have missed as much.", "In PBEsol, Quantum ESPRESSO's energies for each area differ from VASP's by 1.1% on average, in 82 of our bare films.", "On average over the 306 of our bare Hf0.5Zr0.5O2 films that had both, one-shot HSE06 differs from self-consistent HSE06 by 0.2% in the energy for each area, +0.05 eV (+0.6%) in the ionisation energy and +0.13 eV (+2.4%) in the gap."], "thickness_at_the_crystal's_density_nm": 2.08, "r²SCAN+rVV10_phase": "Of the 70 bonds that its middle has as cut, it has broken 0, and it has made 0 new. As vectors they lie 0.19 Å from the crystal's. The coordination there is 6.5. So it keeps its phase.", "energies": {"about": "The film's energy over that of its crystal, for the area of its two faces, so it's their mean.", "surface_energy_J_per_m2": {"r²SCAN+rVV10": 1.779, "r²SCAN": 1.535, "PBEsol": 1.483, "LDA": 1.733, "one-shot HSE06": 1.382, "HSE06": 1.38, "spread_as_percent_of_the_main_value": 22}, "the_compound's_usual_phase": "monoclinic (P2₁/c)", "the_film's_energy_over_that_phase's_crystal_meV_per_cation": {"r²SCAN+rVV10": 369.7, "r²SCAN": 318.9, "PBEsol": 307.9, "LDA": 359.9, "one-shot HSE06": 286.9, "HSE06": 286.5}, "its_own_crystal's_part_of_that_meV_per_cation": {"r²SCAN+rVV10": 0.4, "r²SCAN": 0.3, "PBEsol": 0.1, "LDA": 0.3, "one-shot HSE06": 0.1, "HSE06": 0.1}}, "r²SCAN+rVV10_stress": {"principal_strains_percent": [1.34, -3.23], "energy_gained_by_freeing_the_lattice_meV_per_cation": 31.5}, "levels_eV": {"the_top's_vacuum_over_the_bottom's": {"r²SCAN+rVV10": 0.18, "r²SCAN": 0.18, "PBEsol": 0.17, "LDA": 0.16, "HSE06": 0.18}, "about_the_edges": "Against the vacuum beside each face. The film's own edges are its last filled and first empty levels, wherever in the film they lie. The crystal's edges are those of the bulk, placed by the mean potential at the middle layers' cations, so they leave out surface states and confinement.", "the_film's_own_edges": {"r²SCAN+rVV10": {"top": {"ionisation_energy": 7.67, "electron_affinity": 3.61}, "bottom": {"ionisation_energy": 7.49, "electron_affinity": 3.43}, "gap": 4.06}, "one-shot HSE06": {"top": {"ionisation_energy": 8.44, "electron_affinity": 3.15}, "bottom": {"ionisation_energy": 8.26, "electron_affinity": 2.97}, "gap": 5.29}, "HSE06": {"top": {"ionisation_energy": 8.4, "electron_affinity": 3.22}, "bottom": {"ionisation_energy": 8.23, "electron_affinity": 3.05}, "gap": 5.18}}, "the_crystal's_edges": {"r²SCAN+rVV10": {"top": {"ionisation_energy": 7.95, "electron_affinity": 3.63}, "bottom": {"ionisation_energy": 7.77, "electron_affinity": 3.44}, "gap": 4.32}, "one-shot HSE06": {"top": {"ionisation_energy": 8.68, "electron_affinity": 3.17}, "bottom": {"ionisation_energy": 8.5, "electron_affinity": 2.99}, "gap": 5.51}, "HSE06": {"top": {"ionisation_energy": 8.67, "electron_affinity": 3.26}, "bottom": {"ionisation_energy": 8.49, "electron_affinity": 3.08}, "gap": 5.41}}}, "r²SCAN+rVV10_structure": {"about": "Coordinations are Hoppe's effective ones, with their weighted bond lengths. An anion's charge is Bader's, with its hydrogens'. A face's anions are those down to 1.2 Å under its outer layer of cations.", "space_group_within_0.05_A": "P1", "its_cut_leaves_two_like_faces": true, "the_crystal": {"coordination": 6.7, "bond_A": 2.134, "bader_charge_e": 2.66, "anions": ["4 O on 3 cations at 2.09 Å, -1.31 e", "4 O on 4 cations at 2.20 Å, -1.36 e"]}, "layers_of_cations_from_the_top": {"coordination": [4.9, 6.2, 6.5, 6.6, 6.6, 6.5, 6.2, 4.9], "bond_A": [2.054, 2.115, 2.121, 2.122, 2.124, 2.119, 2.114, 2.054], "bader_charge_e": [2.6, 2.66, 2.66, 2.66, 2.66, 2.66, 2.66, 2.6]}, "spacings_between_them_A": [2.626, 2.691, 2.63, 2.676, 2.631, 2.693, 2.621], "their_changes_from_the_crystal's_percent": [1.0, 3.5, 1.1, 2.9, 1.2, 3.5, 0.8], "each_face's_anions_and_any_foreign_ones_inside": {"top": ["2 O on 2 cations at 2.01 Å, -1.26 e", "1 O on 3 cations at 2.07 Å, -1.30 e", "1 O on 4 cations at 2.22 Å, -1.38 e"], "bottom": ["2 O on 2 cations at 2.01 Å, -1.26 e", "1 O on 3 cations at 2.07 Å, -1.30 e", "1 O on 4 cations at 2.23 Å, -1.37 e"]}, "cell_A": [[5.102, -0.109, 0.0], [-0.111, 5.116, 0.0], [0.0, 0.0, 34.7]], "fractional_positions": {"O": "0.2300 0.7138 0.7977; 0.7699 0.2095 0.7909; 0.7174 0.7119 0.7488; 0.3004 0.2521 0.7385; 0.2419 0.7588 0.7223; 0.8389 0.2961 0.7112; 0.7742 0.7984 0.6722; 0.3905 0.2480 0.6585; 0.3011 0.7413 0.6478; 0.9231 0.1977 0.6345; 0.8528 0.6916 0.5970; 0.4650 0.2453 0.5813; 0.3865 0.7534 0.5715; 0.0045 0.3024 0.5564; 0.9334 0.8075 0.5199; 0.5565 0.2559 0.5040; 0.4615 0.7480 0.4957; 0.0895 0.1990 0.4810; 0.0185 0.6948 0.4442; 0.6301 0.2474 0.4283; 0.5524 0.7552 0.4183; 0.1682 0.3027 0.4040; 0.1022 0.8051 0.3658; 0.7155 0.2620 0.3520; 0.6282 0.7556 0.3410; 0.2460 0.2101 0.3289; 0.1861 0.7048 0.2885; 0.7692 0.2383 0.2777; 0.7171 0.7428 0.2611; 0.2986 0.2830 0.2523; 0.2575 0.7891 0.2089; 0.7887 0.2730 0.2023", "Zr": "0.4756 0.9625 0.7712; 0.5297 0.5354 0.6971; 0.6068 0.9563 0.6202; 0.6908 0.5401 0.5444; 0.7723 0.9608 0.4673; 0.8586 0.5423 0.3914; 0.9424 0.9623 0.3131; 0.0190 0.5253 0.2345", "Hf": "0.0019 0.4720 0.7640; 0.0833 0.0401 0.6868; 0.1656 0.4586 0.6085; 0.2525 0.0424 0.5327; 0.3332 0.4615 0.4556; 0.4170 0.0465 0.3799; 0.4909 0.4670 0.3030; 0.5438 0.0353 0.2305"}}, "run_times": ["a crystal's r²SCAN+rVV10 relaxation in VASP, with steps from PET-MAD, 6 runs (12 to 24 atoms): 246 to 776 s each on 16 vCPUs (AMD EPYC, Intel Xeon).", "a search of the faces with the learned potential PET-MAD, 2 runs (48 atoms): 182 to 269 s each on 16 vCPUs (AMD EPYC, Intel Xeon).", "a film's r²SCAN+rVV10 relaxation in VASP, with steps from PET-MAD, 3 runs (48 atoms): 699 to 2,263 s each on 16 vCPUs (AMD EPYC).", "relaxations with the learned potential PET-MAD (48 atoms): 26 s on 8 vCPUs (AMD EPYC).", "a film's single points in VASP, in r²SCAN+rVV10, r²SCAN, PBEsol and the LDA, with Bader's charges by critic2 (48 atoms): 1,159 s on 16 vCPUs (AMD EPYC).", "a film's one-shot HSE06 single point in VASP, after one in r²SCAN+rVV10 (48 atoms): 686 s on 16 vCPUs (AMD EPYC).", "a film's HSE06 single point in VASP, after one in r²SCAN+rVV10 (48 atoms): 6,589 s on 32 vCPUs (Intel Xeon).", "a crystal's single points in VASP, in r²SCAN+rVV10, r²SCAN, PBEsol and the LDA, with Bader's charges by critic2 (12 atoms): 230 s on 8 vCPUs (AMD EPYC).", "a crystal's one-shot HSE06 single point in VASP, after one in r²SCAN+rVV10, 3 runs (12 atoms): 151 to 210 s each on 8 vCPUs (AMD EPYC).", "a crystal's HSE06 single point in VASP, after one in r²SCAN+rVV10 (12 atoms): 619 s on 16 vCPUs (Intel Xeon).", "a crystal's single points in VASP, in r²SCAN+rVV10, r²SCAN, PBEsol and the LDA, with Bader's charges by critic2, 2 runs (12 atoms): 261 to 322 s each on 16 vCPUs (AMD EPYC).", "a crystal's HSE06 single point in VASP, after one in r²SCAN+rVV10, 2 runs (12 atoms): 861 to 929 s each on 32 vCPUs (AMD EPYC)."]}